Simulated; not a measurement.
{"formula": "CaCu2F6", "space_group": "I4/mmm", "property": "orbital make-up of the electronic states", "method": {"name": "r²SCAN+U (U = 3 eV on Cu), with Löwdin's projections of the states", "program": "our DFT code", "known_error": "In our tests on eleven compounds of Cr to Ni, VASP's U, which acts on other orbitals than our DFT code's, gave the d states 1 to 9 points more of the valence edge, in one made the lowest empty state another band's, and moved the d states' centre up by up to 0.4 eV and the anion's p down by up to 0.6 in the five where those were compared, while another choice of orbitals often changes a share by 10 to 60% of itself."}, "notes": ["Our DFT code projects the states on free atoms' orbitals, made orthogonal by Löwdin's method, and our own script averages over energy, so counts and shares are approximate.", "A shell's centre is the mean energy of the middle 80% of its filled states, over all its element's atoms, and its marks are the means around their 10% and 90% points. Its count includes its share of the bonds, so a formally empty shell has one too.", "What a shell has below the lowest energy that is counted, as in the 2s bands of N, O and F, is left out, so its count can be short.", "Energies are from the valence-band top, and states are counted down to −12 eV. A shell may have gaps between its marks, so its centre is a mean and needn't be a level. Weight in a distant band can pull a mark far out, and the centre too.", "The U lowers the filled states of the shell that it acts on and raises the empty ones, so these figures depend on its size.", "The shares of the highest filled and the lowest empty state are means over any states that are degenerate with them. Those within 0.3 eV can differ, since a flatter band nearby can outweigh that state.", "The rest of the states lies in shells that aren't named, such as most elements' outer s, or in no orbital, as between the atoms. Most metals' empty p shells aren't projected on, so their neighbours' counts and shares take in part of that weight.", "The empty d shell of Ca is projected on for the shares, and not for the counts.", "The d shell of Ca is wide enough to take in part of the neighbours' states, so its weight in the filled states can be too high.", "The remaining notes are on the crystal's structure and ground state.", "In our tests on five chlorides and bromides, the gap in r²SCAN with a U was up to 1.5 eV too narrow. We have tested no fluoride, whose gap may be several eV too narrow.", "r²SCAN+U can choose the wrong magnetic order, or give one to a crystal that really has none."], "caution": "The crystal's structure or ground state is in some doubt; see the notes after the results.", "structure": {"cell": {"a": 4.222, "c": 12.369}, "sites": [["Ca", "2a", 0, 0, 0], ["Cu", "4d", 0, 0.5, 0.25], ["F", "4e", 0, 0, 0.2412], ["F", "8g", 0, 0.5, 0.1011]], "relaxed_in": "r²SCAN+U (U = 3 eV on Cu)", "starting_structure": "a calculated one from the Alexandria database"}, "values": {"filled_shells": {"Cu 3d": {"electrons_per_atom": 9.1, "centre_eV": -2.96, "lower_mark_eV": -5.4, "upper_mark_eV": -1.0}, "F 2p": {"electrons_per_atom": 5.7, "centre_eV": -2.83, "lower_mark_eV": -5.2, "upper_mark_eV": -1.1}}, "shares_within_0.3_eV_of_the_valence_band_top_percent": {"Cu 3d": 55, "F 2p": 44, "the rest": 1}, "shares_within_0.3_eV_of_the_conduction_band_bottom_percent": {"Cu 3d": 73, "F 2p": 18, "the rest": 8}, "shares_of_the_highest_filled_state_percent": {"Cu 3d": 57, "F 2p": 42, "the rest": 1}, "shares_of_the_lowest_empty_state_percent": {"Cu 3d": 72, "F 2p": 15, "the rest": 13}}, "ground_state": {"method": "r²SCAN+U", "program": "our DFT code", "energy_above_hull_meV_per_atom": 77, "magnetic_order": "antiferromagnetic"}, "notes_on_the_results": {"notes": ["The remaining notes are on the crystal's structure and ground state.", "Another structure of this formula, one from Alexandria in space group C2/m, lies 32 meV per atom below the crystal.", "The electrons with a U may settle in several states, and this is the lowest that a search found in this cell."]}, "run_times": {"this_property": ["Our DFT code, r²SCAN+U single point with density of states, 2 runs (18 atoms, 5×5×5 k-mesh, 1,210-point k-mesh for the density of states, spin-polarised): 37 to 40 s each on 16 vCPUs (AMD EPYC).", "Of these, the runs added for the analysis of the shells (methods run: r²SCAN+U) used 9.9 vCPU-minutes.", "Of these, the runs added for the analysis of the band edges (methods run: r²SCAN+U) used 11 vCPU-minutes.", "A calculation may also rest on runs that weren't added for it."]}}